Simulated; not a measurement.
{"formula": "MgCdSe2", "space_group": "P-4m2", "property": "point defect", "of": {"defect": "Li on Mg's site"}, "method": {"name": "HSE06 supercell at one k-point, with the atoms held where r²SCAN+rVV10 left them after a search in PBEsol, and corrected for its size", "program": "VASP 6.6.1, with our DFT code for the band gap and the permittivities, and pydefect 0.10.1 for the correction", "known_error": "Only two deep acceptors' levels were checked, which were 0.06 and 0.13 eV deeper than measured; it binds localised holes less deeply than our study in r²SCAN, by up to 2 eV in the widest gaps."}, "notes": ["Charges from +1 to −1 were calculated, in a supercell of 48 atoms whose images lie 11.3 Å apart. There, at one k-point, VASP relaxed eight defect structures with PBEsol, and then, with r²SCAN+rVV10, the best at each charge that the defect held. A relaxation stops, often at its first step in the second functional, once it is predicted to gain under 4 meV more in the first or 8 meV in the second, and that gain is counted. One that runs out of steps may have up to 50 meV left. The size correction (after Kumagai and Oba) uses a static permittivity of 7.9 to 8.1 by axis.", "This Li has no valence electron left to give once the defect's charge is −1, so at +1 the further holes are on the host's atoms, some of which may have formed a new bond. Only the nearest neighbours are listed, so longer bonds may be left out.", "The remaining notes are on the crystal's structure and ground state.", "The gap in r²SCAN+rVV10 is typically 20 to 30% too narrow, by our tests."], "caution": "Some of these results are doubtful; see the notes after them.", "structure": {"cell": {"a": 4.259, "c": 5.991}, "sites": [["Mg", "1a", 0, 0, 0], ["Cd", "1c", 0.5, 0.5, 0.5], ["Se", "2g", 0, 0.5, 0.2388]], "relaxed_in": "r²SCAN+rVV10", "starting_structure": "a calculated one, made by putting other elements into a structure from the Materials Project or the Crystallography Open Database and relaxing it with the learned potential PET-OMat"}, "values": {"host_band_gap_eV": 2.49, "stable_charges": null, "transition_levels": [{"charges": "+1/-1", "above_valence_band_eV": null, "below_conduction_band_eV": null}]}, "ground_state": {"method": "r²SCAN+rVV10", "program": "our DFT code", "energy_above_hull_meV_per_atom": 14, "magnetic_order": "none"}, "notes_on_the_results": {"notes": ["VASP then ran HSE06 on four of the defect's structures and on the perfect cell, with the atoms held. Those are the states that were stable in r²SCAN or might become so, and the hybrid hasn't tested any other charge. The valence-band top is the perfect cell's highest level, moved by r²SCAN's step from its k-point to the true top, and the gap of 2.5 eV is HSE06's by our DFT code.", "As the Fermi level rises through the gap, the defect's charge seems to go from +1 to −1. (+1/−1) isn't settled: at a charge of 0, the study in r²SCAN traps its hole, and the hybrid binds it less than that study does, and by under 0.6 eV if at all, on a structure from that study. Whatever that state's energy, the charges +1 and −1 cross 0.43 eV above the valence-band top and 2.06 eV below the conduction-band bottom, so the acceptor level is at least that deep. The charge of +1 may not be stable at all, since the state at a charge of 0 may lie lower.", "Counting from the valence-band top, the study from r²SCAN+rVV10's energies, in the same gap, has (0/−1) at 0.62 eV.", "At a charge of −1, it has 4 Se at 2.51 Å, where Mg had 4 Se at 2.57 Å. At a charge of +1, it has 4 Se at 2.38 to 2.53 Å, where Mg had 4 Se at 2.57 Å, and lies 0.5 Å off the site, and 2 Se atoms have moved 0.9 Å off their sites.", "The study in r²SCAN traps a hole 0.62 eV from the valence-band top, at a charge of 0. Methods can differ by half an eV or more on such a carrier, even on one structure.", "These further numbers aren't settled. A state at a charge of 0 isn't counted, since a carrier is bound less than in the study in r²SCAN. If it is counted, then by HSE06's own states, at +1, 0 and −1, the metastable (0/−1) lies 0.28 eV above the valence-band top. At a charge of 0 another structure lies 0.07 eV lower, but there a carrier has a wide orbital, which in so small a cell gains too much by exchange with itself.", "No starting structure put a second hole into the first one's distortion, so a state with two may lie lower than any here, which would deepen its level or add one.", "HSE06 often makes so wide a gap too narrow, by a few tenths of an eV or, in the widest, by over 2 eV, so levels may lie further from one edge or both than is given, and one just inside the true gap may be missed."]}, "run_times": {"this_property": ["Our DFT code, r²SCAN single point, 2 runs (4 atoms): 3 s (96 k-points) and 7 s (360 k-points) on 4 vCPUs (Intel Xeon).", "Our DFT code, r²SCAN single point with band energies, 3 runs (4 atoms): from 4 s (96 k-points, bands at 3 k-points) to 7 s (96 k-points, bands at 78 k-points) on 4 vCPUs (Intel Xeon), summing to 16 s.", "Our DFT code, HSE06 single point (4 atoms, 108 k-points): 14 s on 16 vCPUs (Intel Xeon).", "Our DFT code, r²SCAN DFPT Γ-point phonons, permittivity and Born charges with their ground state (4 atoms, 150 k-points, 600-point k-mesh for the field's response in a reduced basis): 3.1 min on 4 vCPUs (Intel Xeon).", "pydefect, finite-size charge corrections, 13 runs: 2 to 8 s each on 4 vCPUs, summing to 35 s.", "Its runs, timed or not, include those on the perfect crystal, and the semilocal search for the defect's structures."]}}